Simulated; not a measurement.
{"material": "amorphous SiO₂/largely crystalline HfO₂ with an oxide layer of 75% Ti and 25% Pm", "family": "dipole layers between amorphous silica and largely crystalline hafnia", "design": {"dopant": "Ti", "codopant": "Pm", "share": 25}, "added_cations_1e14_per_cm2": {"Pm": 1.81, "Ti": 5.44}, "method": "Learned potentials made this structure. NEP89 quenched the two films, and PET-MAD relaxed them, and then, with every mass set to 25 u, melted the middle of the stack at 5000 K, held it at 3200 K for 4.5 ps, cooled it to 1400 K in 9 ps and then to 100 K, and relaxed it. r²SCAN in our DFT code at 500 eV (PAW, Γ point, dipole correction) then relaxed it for up to 12 steps, towards 0.12 eV/Å. Atoms tagged 0 stayed where the potentials put them, and those tagged 2 moved as one body. The undoped stacks' and crystalline oxides' values were calculated beforehand in our DFT code, with the same PAW files. A threshold shift is the vacuum step of a blank, which is the same stack with a layer of HfO₂, less this stack's. The learned potential is poor for open 4f shells, so it melted La in place of Pm, and only the DFT relaxation tells the two apart. There Pm is trivalent, with its 4f electrons held in the core, so their levels are left out of the gap.", "check_against_measurements": "This method missed its check: for six elements, differences between mean shifts were 0.32 V off, where 0.25 was allowed and predicting no change gives 0.44. That supports a large change's direction, and not its size. The other quantities are unchecked. No measured shift was compared for Pm. Measured with Ti alone, in other stacks: about +0.25 V for 1 nm of its oxide (Maeng et al., Applied Physics Letters 96, 082905, 2010).", "limits": "There is no silicon channel, gate metal or fixed charge, and the layer was put at the interface by hand. The potentials have no explicit long-range electrostatics. PET-MAD's energies favour large dipoles more than r²SCAN's do, so it probably exaggerates differences between layers. The slab's free faces can set its gap. The melt's height is fixed by an assumed volume for each oxide, which the added thickness mostly repeats.", "note": "This is one small glass. Its step scatters from glass to glass by 0.6 to 1.2 V, depending on the layer, so only the mean of many is a prediction. A state's shares are as our DFT code divides it among the atoms, and another division would give other shares.", "caution": "Some of these results are doubtful; see the notes after them.", "zero_of_the_shifts": "The blank only adds HfO₂ to HfO₂, which should shift nothing, yet its vacuum step lies 0.26 ± 0.05 V from that of the stack with no layer, for an unknown cause. So the zero of these shifts is unsure by about that much, and those from the blank were mostly more negative than the measured ones. This layer's mean shift is negative from the blank and positive from the stack with no layer, so the calculation doesn't show which way it moves a threshold.", "threshold_shift_of_all_cells_V": {"mean": -0.133, "standard_error": 0.073, "cells": 127, "mean_from_the_stack_with_no_layer": 0.135}, "r2SCAN": {"vacuum_step_hafnia_less_silica_eV": -0.44, "slab_gap_eV": 3.646, "highest_filled_state_shares": {"O": 0.95, "Si": 0.0, "Hf": 0.04, "Pm": 0.0, "Ti": 0.01}, "lowest_empty_state_shares": {"O": 0.21, "Si": 0.0, "Hf": 0.03, "Pm": 0.01, "Ti": 0.75}, "threshold_shift_V": -0.476, "largest_force_left_eV_per_angstrom": 0.086, "dopants": {"Pm": {"effective_coordination_number": 4.88, "oxygen_bond_angstrom": 2.339, "share_of_its_oxygens_on_Si": 0.56, "share_of_its_oxygens_on_Hf": 0.11}, "Ti": {"effective_coordination_number": 4.22, "oxygen_bond_angstrom": 1.86, "share_of_its_oxygens_on_Si": 0.26, "share_of_its_oxygens_on_Hf": 0.57}}, "Si_O_Si_bridges": 43, "oxygens_on_one_Si": 10, "O_O_bonds": 0}, "structure_from_the_learned_potentials": {"cell_angstrom": [10.5, 10.5, 30.0], "elements": "O O O O O O O O O O Si O O Si O Si O Si Si Si O O Si O Si Si O O O O O O O O O Si Si Si Si O O O O Si Si Si Si O O O O O O Si O Si Si Si O Si Si O O O Si O O O O O O O O O Hf O O Hf O O O O Hf Hf O Hf Hf O O O O O O O Hf Hf Hf O O O Hf O O O O Hf O O O O O Hf Hf O O O O Hf O O O Hf Hf O O Hf Hf O O O Hf O Hf O O Hf Hf O Hf O Hf O O O Pm O O O O O O Ti Ti O O O Ti O Ti O Pm Ti O Ti O O O", "tags": "11111101011001100110110011000111111010000000110010101101010001010100000021221212222211112112111112211221111222121222221121212211222221111121221111111111111111111111111", "positions_angstrom": [[6.315, 9.571, 16.752], [10.032, 8.355, 17.011], [9.791, 9.646, 11.349], [1.267, 0.586, 10.536], [9.61, 4.655, 11.505], [10.103, 4.142, 14.111], [4.453, 9.65, 7.234], [8.162, 1.69, 14.13], [8.537, 1.467, 6.785], [8.956, 7.108, 11.21], [2.173, 6.169, 11.623], [7.376, 3.233, 5.472], [0.946, 4.693, 7.474], [3.865, 2.841, 12.767], [5.813, 10.474, 10.999], [6.876, 3.673, 9.396], [5.668, 2.308, 6.997], [5.198, 0.224, 12.508], [1.541, 2.172, 10.819], [7.638, 4.477, 6.513], [7.431, 4.848, 10.364], [6.973, 2.13, 9.901], [7.037, 1.801, 6.258], [3.736, 7.984, 9.293], [0.118, 4.061, 12.589], [10.448, 10.29, 9.991], [4.227, 7.091, 6.886], [0.634, 2.072, 7.066], [2.06, 8.692, 7.368], [6.156, 10.323, 13.744], [1.499, 4.882, 12.325], [1.082, 7.325, 11.31], [7.319, 1.636, 17.091], [0.425, 2.531, 12.018], [10.079, 3.036, 16.52], [10.15, 5.696, 7.498], [10.163, 8.039, 11.84], [1.544, 3.213, 7.804], [5.978, 0.838, 9.645], [6.539, 0.26, 5.881], [0.088, 8.867, 9.2], [5.784, 6.479, 8.863], [7.687, 3.846, 8.011], [4.573, 2.698, 8.123], [4.753, 5.943, 12.775], [4.536, 6.696, 9.947], [0.469, 8.68, 7.618], [9.09, 5.178, 6.373], [3.154, 5.82, 10.356], [5.279, 3.87, 9.038], [3.789, 9.967, 12.727], [10.352, 9.984, 6.842], [2.952, 2.542, 11.455], [5.367, 6.248, 15.741], [9.738, 0.863, 8.973], [9.475, 4.293, 15.659], [5.798, 6.813, 7.256], [8.862, 5.637, 10.485], [4.536, 1.378, 9.079], [9.944, 0.983, 7.372], [3.575, 8.362, 7.704], [5.322, 6.624, 11.389], [6.461, 5.6, 6.427], [3.224, 6.662, 12.824], [6.073, 9.755, 7.097], [5.122, 1.86, 12.587], [9.519, 5.755, 8.991], [6.605, 8.215, 6.945], [3.15, 3.108, 7.463], [6.627, 10.364, 8.513], [1.504, 2.949, 9.391], [10.481, 7.232, 7.101], [4.676, 1.402, 22.71], [8.377, 9.958, 15.261], [1.174, 8.123, 24.1], [1.171, 9.376, 22.517], [1.207, 9.992, 15.383], [6.422, 5.538, 22.999], [6.538, 2.824, 20.783], [1.176, 6.651, 22.712], [6.422, 4.163, 24.47], [8.17, 9.378, 22.517], [9.923, 5.54, 23.0], [4.675, 2.871, 24.101], [10.195, 8.009, 19.93], [1.292, 4.191, 20.366], [8.335, 9.559, 17.224], [9.953, 4.851, 20.926], [8.173, 6.654, 22.71], [0.919, 2.566, 19.072], [6.486, 8.024, 20.454], [1.177, 4.125, 22.52], [4.264, 7.489, 15.915], [7.97, 10.406, 19.03], [2.969, 6.693, 19.044], [1.149, 9.364, 20.449], [9.902, 6.642, 18.181], [2.925, 1.723, 24.527], [2.923, 4.164, 24.478], [2.871, 5.43, 20.838], [8.088, 4.156, 20.378], [9.919, 1.725, 24.527], [2.925, 6.975, 24.528], [6.624, 3.922, 18.382], [10.422, 8.361, 13.379], [2.927, 1.417, 19.121], [9.888, 5.638, 16.44], [6.423, 9.415, 24.475], [8.174, 1.406, 22.701], [4.674, 6.653, 22.708], [2.945, 0.144, 20.871], [9.921, 0.289, 23.0], [4.793, 3.904, 20.312], [6.422, 6.972, 24.527], [9.923, 6.974, 24.526], [4.68, 9.378, 22.515], [4.671, 4.126, 22.519], [2.923, 0.289, 23.0], [8.398, 5.614, 18.996], [8.072, 7.946, 18.483], [1.172, 1.401, 22.717], [4.751, 9.229, 20.355], [4.675, 8.123, 24.099], [9.931, 10.386, 20.931], [2.924, 9.416, 24.469], [8.173, 2.873, 24.096], [6.723, 1.56, 19.2], [9.993, 0.37, 17.367], [8.174, 4.13, 22.514], [6.428, 1.722, 24.524], [8.173, 8.123, 24.101], [9.922, 4.166, 24.471], [6.426, 0.286, 22.999], [6.412, 5.364, 20.787], [8.699, 2.501, 19.328], [6.455, 6.507, 18.882], [8.33, 9.018, 20.384], [5.597, 6.358, 14.072], [1.173, 2.874, 24.104], [1.539, 10.35, 18.723], [2.924, 5.536, 23.004], [9.918, 9.416, 24.472], [2.861, 8.109, 20.423], [4.796, 2.258, 19.026], [9.958, 0.217, 13.886], [2.102, 8.02, 17.586], [6.227, 0.141, 20.797], [6.508, 6.596, 16.829], [5.43, 2.054, 15.602], [4.457, 4.361, 12.696], [4.36, 10.302, 18.623], [4.679, 9.104, 17.114], [6.451, 3.496, 16.62], [2.839, 1.99, 17.125], [3.032, 2.444, 14.109], [4.766, 7.867, 18.635], [3.674, 1.585, 15.651], [4.545, 5.414, 18.917], [7.017, 0.814, 15.073], [1.154, 5.659, 18.862], [2.831, 8.674, 14.249], [9.968, 2.067, 18.03], [7.852, 4.136, 15.66], [1.016, 9.454, 17.11], [3.793, 10.205, 15.843], [5.051, 4.673, 16.017], [2.948, 2.936, 20.507]]}, "structure_after_r2SCAN": {"cell_angstrom": [10.5, 10.5, 30.0], "elements": "O O O O O O O O O O Si O O Si O Si O Si Si Si O O Si O Si Si O O O O O O O O O Si Si Si Si O O O O Si Si Si Si O O O O O O Si O Si Si Si O Si Si O O O Si O O O O O O O O O Hf O O Hf O O O O Hf Hf O Hf Hf O O O O O O O Hf Hf Hf O O O Hf O O O O Hf O O O O O Hf Hf O O O O Hf O O O Hf Hf O O Hf Hf O O O Hf O Hf O O Hf Hf O Hf O Hf O O O Pm O O O O O O Ti Ti O O O Ti O Ti O Pm Ti O Ti O O O", "tags": "11111101011001100110110011000111111010000000110010101101010001010100000021221212222211112112111112211221111222121222221121212211222221111121221111111111111111111111111", "positions_angstrom": [[6.501, 9.593, 16.456], [10.249, 8.439, 16.666], [9.854, 9.622, 11.344], [1.344, 0.53, 10.451], [9.687, 4.494, 11.364], [10.253, 4.126, 13.971], [4.453, 9.65, 7.234], [8.348, 1.71, 13.755], [8.537, 1.467, 6.785], [9.075, 7.024, 11.284], [2.251, 6.116, 11.538], [7.376, 3.233, 5.472], [0.946, 4.693, 7.474], [3.973, 2.856, 12.605], [5.827, 10.398, 10.933], [6.876, 3.673, 9.396], [5.668, 2.308, 6.997], [5.22, 0.178, 12.428], [1.638, 2.109, 10.762], [7.638, 4.477, 6.513], [7.446, 4.844, 10.37], [6.974, 2.127, 9.893], [7.037, 1.801, 6.258], [3.736, 7.984, 9.293], [0.219, 3.976, 12.463], [10.473, 10.288, 9.973], [4.227, 7.091, 6.886], [0.634, 2.072, 7.066], [2.06, 8.692, 7.368], [6.228, 10.302, 13.615], [1.583, 4.802, 12.165], [1.166, 7.254, 11.159], [7.469, 1.674, 16.742], [0.547, 2.42, 11.988], [10.219, 3.162, 16.403], [10.15, 5.696, 7.498], [10.314, 7.991, 11.791], [1.544, 3.213, 7.804], [5.978, 0.838, 9.645], [6.539, 0.26, 5.881], [0.088, 8.867, 9.2], [5.784, 6.479, 8.863], [7.687, 3.846, 8.011], [4.573, 2.698, 8.123], [4.829, 5.95, 12.667], [4.556, 6.714, 9.919], [0.469, 8.68, 7.618], [9.09, 5.178, 6.373], [3.237, 5.766, 10.285], [5.279, 3.87, 9.038], [3.799, 9.95, 12.639], [10.352, 9.984, 6.842], [3.071, 2.514, 11.299], [5.524, 6.285, 15.538], [9.738, 0.863, 8.973], [9.612, 4.358, 15.474], [5.798, 6.813, 7.256], [8.907, 5.585, 10.492], [4.536, 1.378, 9.079], [9.944, 0.983, 7.372], [3.575, 8.362, 7.704], [5.358, 6.716, 11.329], [6.461, 5.6, 6.427], [3.27, 6.622, 12.767], [6.073, 9.755, 7.097], [5.191, 1.823, 12.466], [9.519, 5.755, 8.991], [6.605, 8.215, 6.945], [3.15, 3.108, 7.463], [6.627, 10.364, 8.513], [1.504, 2.949, 9.391], [10.481, 7.232, 7.101], [4.921, 1.529, 22.343], [8.545, 10.006, 14.928], [1.419, 8.25, 23.732], [1.416, 9.504, 22.149], [1.381, 10.145, 15.053], [6.668, 5.666, 22.632], [6.773, 2.921, 20.456], [1.421, 6.779, 22.345], [6.667, 4.291, 24.102], [8.415, 9.506, 22.15], [10.168, 5.667, 22.632], [4.92, 2.998, 23.734], [10.446, 8.117, 19.591], [1.537, 4.326, 20.018], [8.522, 9.608, 16.886], [10.193, 4.986, 20.548], [8.418, 6.782, 22.342], [1.17, 2.662, 18.82], [6.731, 8.149, 20.135], [1.422, 4.253, 22.152], [4.386, 7.488, 15.694], [8.199, 10.49, 18.674], [3.21, 6.79, 18.693], [1.39, 9.473, 20.096], [10.129, 6.742, 17.864], [3.17, 1.851, 24.16], [3.168, 4.292, 24.111], [3.105, 5.574, 20.473], [8.334, 4.24, 20.018], [10.164, 1.852, 24.16], [3.17, 7.102, 24.16], [6.877, 3.927, 18.099], [10.749, 8.369, 13.277], [3.16, 1.54, 18.811], [10.059, 5.75, 16.124], [6.668, 9.542, 24.108], [8.419, 1.534, 22.334], [4.919, 6.781, 22.341], [3.179, 0.256, 20.515], [10.166, 0.416, 22.633], [5.055, 4.0, 19.958], [6.667, 7.1, 24.159], [10.168, 7.102, 24.158], [4.925, 9.505, 22.147], [4.916, 4.254, 22.151], [3.168, 0.416, 22.632], [8.62, 5.684, 18.626], [8.319, 8.024, 18.178], [1.418, 1.529, 22.349], [4.982, 9.337, 20.02], [4.92, 8.25, 23.732], [10.169, 10.509, 20.558], [3.169, 9.543, 24.101], [8.418, 3.0, 23.728], [6.949, 1.648, 18.87], [10.159, 0.444, 16.981], [8.419, 4.258, 22.146], [6.673, 1.849, 24.157], [8.418, 8.251, 23.733], [10.167, 4.294, 24.104], [6.671, 0.414, 22.632], [6.669, 5.468, 20.428], [8.941, 2.541, 19.035], [6.697, 6.635, 18.592], [8.586, 9.13, 20.045], [5.757, 6.367, 13.888], [1.418, 3.002, 23.736], [1.705, 10.519, 18.392], [3.169, 5.664, 22.637], [10.164, 9.543, 24.105], [3.079, 8.226, 20.052], [5.029, 2.349, 18.667], [10.142, 0.218, 13.636], [2.313, 8.19, 17.253], [6.453, 0.259, 20.439], [6.709, 6.674, 16.545], [5.572, 2.109, 15.295], [4.583, 4.365, 12.514], [4.569, 10.396, 18.292], [4.86, 9.173, 16.822], [6.599, 3.525, 16.35], [3.002, 2.052, 16.822], [3.097, 2.522, 13.923], [4.997, 7.964, 18.346], [3.832, 1.591, 15.37], [4.799, 5.517, 18.575], [7.207, 0.899, 14.764], [1.4, 5.766, 18.488], [2.89, 8.637, 14.146], [10.239, 2.077, 17.817], [8.0, 4.187, 15.4], [1.19, 9.603, 16.793], [3.919, 10.205, 15.565], [5.201, 4.715, 15.818], [3.21, 3.077, 20.165]]}, "notes_on_the_results": {"known_limit": "Where our DFT code holds a lanthanide's 4f shell in the core, it uses pslibrary's PAW files with an added f projector. That projector was set by agreement with VASP, so a repeat in VASP isn't wholly independent. "}, "run_times": ["melt and quench of 2 cells with the learned potential PET-MAD, 64 runs (167 atoms): 2,032 to 8,424 s each on 4 vCPUs (AMD EPYC, Intel Xeon).", "r²SCAN relaxation in our DFT code, 128 runs (167 atoms): 123 to 1,285 s each on 16 vCPUs (AMD EPYC, Intel Xeon).", "HSE06 single point in our DFT code, 4 runs (167 atoms): 502 to 1,219 s each on 16 vCPUs (AMD EPYC, Intel Xeon)."]}